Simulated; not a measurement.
{"formula": "HfZr3Sn2C2", "space_group": "P3m1", "property": "Mössbauer parameters", "of": {"nucleus": "119Sn"}, "method": {"name": "r²SCAN", "program": "dft", "known_error": "In our tests its isomer shifts missed 27 measured ones by 0.12 mm/s on average, and its splittings were typically a quarter off, and too large for tin(II)."}, "notes": ["The parameters are for atoms at rest. Velocities are for the γ ray of 23.87 keV. The splitting has the sign of eQVzz, for the excited level's tabulated quadrupole moment Q of −132 mb (Stone, IAEA, INDC(NDS)-0833, 2021). A site's number counts its element's sites in the structure's order.", "The isomer shift is against CaSnO₃ or SnO₂, from the density at the nucleus by a straight line that is fitted to the measured shifts of 27 sites. How well it ranks similar crystals hasn't been tested.", "Spin–orbit coupling is left out, which can move the gradients at and beside Hf and Sn. In our tests it moved some heavy elements' by next to nothing, and Bi's in Bi₂Se₃ by over half."], "values": {"sites": {"Sn1": {"isomer_shift_mm_per_s": 2.07, "quadrupole_splitting_mm_per_s": 2.58, "Vzz_1e21_V_per_m2": -31.2, "asymmetry": 0, "Vzz_axis": "along c"}, "Sn2": {"isomer_shift_mm_per_s": 2.04, "quadrupole_splitting_mm_per_s": 2.48, "Vzz_1e21_V_per_m2": -29.9, "asymmetry": 0, "Vzz_axis": "along c"}}, "mean_isomer_shift_mm_per_s": 2.05}, "structure": {"cell": {"a": 3.363, "c": 14.611}, "sites": [["Hf", "1a", 0, 0, 0], ["Zr", "1a", 0, 0, 0.3286], ["Zr", "1b", "1/3", "2/3", 0.5], ["Zr", "1b", "1/3", "2/3", 0.831], ["Sn", "1a", 0, 0, 0.6657], ["Sn", "1b", "1/3", "2/3", 0.1632], ["C", "1c", "2/3", "1/3", 0.4141], ["C", "1c", "2/3", "1/3", 0.9188]], "relaxed_in": "r²SCAN", "starting_structure": "a calculated one from the Open Quantum Materials Database"}, "ground_state": {"method": "r²SCAN", "program": "dft", "energy_above_hull_meV_per_atom": 4, "magnetic_order": "none"}, "notes_on_the_results": {"notes": ["By Löwdin's projections, Sn1's valence shell holds 1.45 s and 2.86 p electrons, of which the p orbital along the axis of Vzz holds 1.22 electrons, and the two across it 0.82 each on average; Sn2's valence shell holds 1.43 s and 2.86 p electrons, of which the p orbital along the axis of Vzz holds 1.21 electrons, and the two across it 0.82 each on average. These counts move charge from anions to cations, so they compare only between sites with like neighbours, and to about 0.03 electron. In our tests such counts followed large changes of a gradient, but not always those of about 10%. In a few test crystals an s electron was worth about +3.6 mm/s of shift, and a p electron −0.4."]}, "run_times": {"this_property": ["r²SCAN single point with electric field gradients, 2 runs (8 atoms): 12 s (1,805 k-points) and 23 s (3,042 k-points) on 16 vCPUs (AMD EPYC).", "r²SCAN single point (8 atoms, 900 k-points): 38 s on 4 vCPUs (AMD EPYC).", "Together these used 12 vCPU-minutes."]}}